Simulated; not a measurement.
{"formula": "Mg2TiO4", "space_group": "P4_122", "property": "vacancy", "of": {"defect": "O vacancy", "site": ["O", "8d", 0.2607, 0.4831, 0.9834], "charge": 0}, "method": {"name": "r²SCAN supercell, relaxed in a fixed cell", "program": "dft", "known_error": "In 25 pure metals the vacancy's energy was 0.3 eV from the measured one on average and up to 1.1 eV off, and O's in twelve oxides 0.8 eV and up to 1.9; no alloy or metallic compound was checked, and of magnetic compounds only two oxides, whose O vacancies were 0.3 and 0.9 eV too high."}, "notes": ["It is in a supercell of 112 atoms that repeats every 11.9 Å.", "In the compound the chemical potential of O is at most its element's, and wherever it is lower, the vacancy costs less by as much.", "Only the neutral defect was calculated, though in a crystal with a gap a charged one may cost less.", "An element's sites are numbered in the order in which the structure lists them.", "The remaining notes are on the crystal's structure and ground state.", "In a wide-gap oxide of Ti, V, Nb, Ta, Mo or W, the gap in r²SCAN is typically 0 to 15% below the measured edge of absorption, by our tests."], "values": {"formation_energy_with_its_atom_put_in_its_element_eV": 6.55, "the_same_with_no_atom_moved_eV": 6.64, "element_as": "O₂ molecules", "change_of_net_moment_muB": 0.0}, "structure": {"cell": {"a": 5.978, "c": 8.396}, "sites": [["Mg", "4a", 0, 0.2485, 0], ["Mg", "4c", 0.2521, 0.2521, 0.375], ["Ti", "4b", 0.5, 0.2365, 0], ["O", "8d", 0.0266, 0.2627, 0.7523], ["O", "8d", 0.2607, 0.4831, 0.9834]], "relaxed_in": "r²SCAN", "starting_structure": "a calculated one from the Materials Cloud three-dimensional crystals database, as copied in the data set Massive Atomic Diversity"}, "ground_state": {"method": "r²SCAN", "program": "dft", "energy_above_hull_meV_per_atom": 5, "magnetic_order": "none"}, "notes_on_the_results": {"notes": ["Of the sites that DFT relaxed, the cheapest is O2.", "Relaxing moves the nearest atoms: 2 Ti by 0.03 Å outwards on average; 2 Mg by between 0.09 Å inwards and 0.05 Å outwards.", "The crystal's gap in r²SCAN is 3.97 eV, and the vacancy leaves 2.0 electrons in it, about 2.9 eV above the valence band.", "A learned potential (PET-OMat) gave DFT its first guesses, and found no other low minimum by pushing the atoms around this vacancy. Also relaxed: O1, 0.20 eV higher (its largest move is Mg's 0.09 Å and its highest filled level lies about 2.9 eV above the valence band)."]}, "run_times": {"this_property": ["The learned potential PET-OMat, relaxations of a supercell with a vacancy (111 atoms, 2 defect positions): 1.9 min on 16 vCPUs (AMD EPYC).", "r²SCAN relaxation in a fixed cell, 3 runs (2×2×2 k-mesh): from 50 s (112 atoms, 4 steps) to 1.8 min (111 atoms, 8 steps) on 16 vCPUs (AMD EPYC), summing to 4.2 min.", "r²SCAN single point, 7 runs (111 atoms): from 31 s (2×2×2 k-mesh) to 87 s (2×2×2 k-mesh, spin-polarised) on 16 vCPUs (AMD EPYC), summing to 7.0 min.", "r²SCAN single point, 2 runs (28 atoms): 13 s (32 k-points) and 20 s (64 k-points) on 4 vCPUs (AMD EPYC).", "Together these used 3.5 vCPU-hours.", "Its runs, timed or not, include those on the perfect crystal, but not any shared ones behind its element's energy."]}}